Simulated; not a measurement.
{"formula": "Ni8Pt2Zn", "space_group": "C2/m", "property": "orbital make-up of the electronic states", "method": {"name": "r²SCAN, with Löwdin's projections of the states", "program": "our DFT code", "known_error": "In our tests on 61 crystals, our DFT code and VASP agreed within 0.05 eV on a centre and 1 point on a share nine times in ten, but another choice of orbitals often changes a share by 10 to 60% of itself, and typically moves a centre by 0.1 eV, or by 0.3 for an early metal's d and 0.7 for a metal's p."}, "notes": ["Our DFT code projects the states on free atoms' orbitals, made orthogonal by Löwdin's method, and our own script averages over energy, so counts and shares are approximate.", "A shell's centre is the mean energy of the middle 80% of its filled states, over all its element's atoms, and its marks are the means around their 10% and 90% points. Its count includes its share of the bonds, so a formally empty shell has one too.", "In our tests against measurement (in arXiv:1505.05245 and arXiv:2007.11150), r²SCAN put the d states of Zn and Cd 1.6 to 3.2 eV too high.", "Energies are from the Fermi level, and states are counted down to −12 eV, or −17 for Zn 3d. A shell may have gaps between its marks, so its centre is a mean and needn't be a level. Weight in a distant band can pull a mark far out, and the centre too.", "Densities of states are of both spins, and are converged to about 5%, except beside narrow peaks and in dips. Those at the Fermi level are averaged over about 0.1 eV, so beside a steep edge they take in its tail.", "The rest of the states lies in shells that aren't named, such as most elements' outer s, or in no orbital, as between the atoms. Most metals' empty p shells aren't projected on, so their neighbours' counts and shares take in part of that weight.", "These states are calculated without spin–orbit coupling, which would split Pt 5d.", "The remaining notes are on the crystal's structure and ground state.", "r²SCAN can give a metal moments that are too large, or that the real one lacks, and can choose the wrong order."], "values": {"filled_shells": {"Ni 3d": {"electrons_per_atom": 8.8, "centre_eV": -2.08, "lower_mark_eV": -4.1, "upper_mark_eV": -0.7}, "Pt 5d": {"electrons_per_atom": 9.0, "centre_eV": -3.99, "lower_mark_eV": -6.0, "upper_mark_eV": -1.0}, "Zn 3d": {"electrons_per_atom": 10.0, "centre_eV": -7.34, "lower_mark_eV": -7.5, "upper_mark_eV": -6.6}}, "states_at_the_fermi_level_per_eV_per_atom": 0.91, "mean_states_per_eV_per_atom_in_ranges_from_the_fermi_level": {"−1.5 to 0 eV": 1.77, "−0.3 to 0 eV": 0.99, "0 to 0.3 eV": 1.02, "0 to 1.5 eV": 0.59}, "shares_at_the_fermi_level_percent": {"Ni 3d": 80, "Pt 5d": 11, "the rest": 9}, "states_at_the_fermi_level_per_eV_per_atom_of_its_element": {"Ni 3d": 1.0, "Pt 5d": 0.54, "Zn 3d": 0.014}}, "structure": {"cell": {"a": 12.955, "b": 3.62, "c": 5.712, "beta": 106.12}, "sites": [["Ni", "4i", 0.0862, 0, 0.4525], ["Ni", "4i", 0.1768, 0, 0.9102], ["Ni", "4i", 0.3669, 0, 0.8238], ["Ni", "4i", 0.458, 0, 0.2746], ["Pt", "4i", 0.2764, 0, 0.353], ["Zn", "2a", 0, 0, 0]], "relaxed_in": "r²SCAN", "starting_structure": "a calculated one from the Alexandria database"}, "ground_state": {"method": "r²SCAN", "program": "our DFT code", "energy_above_hull_meV_per_atom": 62, "magnetic_order": "ferromagnetic"}, "notes_on_the_results": {"notes": ["Within 1.5 eV of the Fermi level the density of states, per eV and atom and averaged over about 0.1 eV, is highest (2.48) at −1.20 eV. Within 1.5 eV of the Fermi level it is lowest (0.30) at the upper end of that range."]}, "run_times": {"this_property": ["Our DFT code, r²SCAN single point with density of states (11 atoms, 700 k-points, 4,332-point k-mesh for the density of states, spin-polarised): 6.1 min on 16 vCPUs (Intel Xeon)."]}}